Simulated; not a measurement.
{"formula": "Zr4Ir7Si6", "space_group": "Im-3m", "property": "relaxed structure and formation energy", "method": {"name": "r²SCAN", "program": "our DFT code", "known_error": "On alloys and other crystals with few anions or none in our tests, it missed measured formation enthalpies by 0.05 eV per atom and volumes by 1.5% on average. Its competing phases and elements may have used any of our builds. Put on one zero, their energies agreed within 0.13 meV per atom in nine of ten, but about one magnetic run in fifty ended in another state."}, "notes": ["A learned potential took the relaxation's first steps, and DFT finished it. No distortion of lower symmetry was looked for, except any that an order of spins or orbitals brings, so the crystal may be unstable against one.", "The values with spin–orbit coupling rest on a further run, with no atom moved. All the others leave it out. In our tests on six compounds, our DFT code and VASP differed by 0.01 eV per atom on average in the coupling's effect on the formation energy.", "The hull is built from a list of measured and predicted phases of these elements, in the same method. Most of those were relaxed by a learned potential and then loosely by DFT, which in a few left the potential's cell as it was.", "In our tests the cohesive energies of 22 transition metals missed by 0.4 eV per atom on average, and a compound carries its elements' errors in proportion.", "The states at the Fermi level are averaged over about 0.1 eV.", "A label such as Ir1 counts that element's sites, in the structure's order.", "The formation energy is relative to ω-Zr (lower in r²SCAN than its usual form), fcc Ir and diamond Si.", "Our list of phases has no other structure of this formula, so none was compared."], "values": {"formation_energy_eV_per_atom": -1.078, "energy_above_hull_meV_per_atom": 0, "cohesive_energy_eV_per_atom": 7.0, "band_gap_eV": 0.0, "states_at_fermi_level_per_eV_per_atom": 0.21, "unenhanced_sommerfeld_coefficient_mJ_per_K2_per_mol_of_atoms": 0.49, "density_g_per_cm3": 11.89, "volume_Å3_per_atom": 15.44, "magnetic_order": "none", "formation_energy_with_spin_orbit_eV_per_atom": -1.061, "band_gap_with_spin_orbit_eV": 0.0, "states_at_fermi_level_with_spin_orbit_per_eV_per_atom": 0.22, "dimensions_of_bonding": 3, "is_polar": false, "nearest_neighbours_Å": {"Ir–Si": 2.48, "Zr–Ir": 2.85}, "neighbours": {"Zr": "6 Ir at 2.85 Å and 6 Si at 2.91 Å [distorted cuboctahedron]", "Ir1": "6 Si at 2.59 Å [octahedron]", "Ir2": "4 Si at 2.48 Å, 4 Ir at 2.85 Å and 4 Zr at 2.85 Å [distorted cuboctahedron]", "Si": "5 Ir (4 at 2.48 and 1 at 2.59 Å), 1 Si at 2.89 Å and 4 Zr at 2.91 Å"}, "lowest_mixture_of_other_formulas": [{"formula": "ZrIrSi", "space_group": "Pnma", "share_of_atoms": 0.529, "formation_energy_eV_per_atom": -1.2, "structure_is_from": "the Materials Project"}, {"formula": "Zr4Ir13Si9", "space_group": "Pmmn", "share_of_atoms": 0.382, "formation_energy_eV_per_atom": -0.964, "structure_is_by_analogy": true}, {"formula": "IrSi", "space_group": "Pnma", "share_of_atoms": 0.088, "formation_energy_eV_per_atom": -0.731, "structure_is_from": "the Materials Project"}], "energy_above_that_mixture_meV_per_atom": -9}, "structure": {"cell": {"a": 8.066}, "sites": [["Zr", "8c", 0.25, 0.25, 0.25], ["Ir", "2a", 0, 0, 0], ["Ir", "12d", 0.25, 0, 0.5], ["Si", "12e", 0.3206, 0, 0]], "relaxed_in": "r²SCAN", "before_relaxation": {"source": "a calculated one from the Alexandria database", "space_group": "Im-3m", "cell": {"a": 8.111}, "sites": [["Zr", "8c", 0.25, 0.25, 0.25], ["Ir", "2a", 0, 0, 0], ["Ir", "12d", 0.25, 0, 0.5], ["Si", "12e", 0.3191, 0, 0]]}}, "notes_on_the_results": {"notes": ["The relaxed crystal is itself among the listed phases, one from Alexandria.", "No lower state came from starting with parallel spins."]}, "run_times": {"relaxation_and_ground_state": ["The learned potential PET-MAD, first guess at the structure, which DFT may not use (17 atoms): 10 s on 4 vCPUs (Intel Xeon).", "Our DFT code, r²SCAN single point, 5 runs (17 atoms): from 5 s (5×5×5 k-mesh, light settings) to 8 s (7×7×7 k-mesh) on 4 vCPUs (AMD EPYC), summing to 36 s.", "Our DFT code, r²SCAN relaxation (17 atoms, 6×6×6 k-mesh, 5 steps): 8 s on 16 vCPUs (AMD EPYC).", "Our DFT code, r²SCAN single point with band energies (17 atoms, 6×6×6 k-mesh, bands at 50 k-points): 10 s on 16 vCPUs (AMD EPYC).", "Our DFT code, r²SCAN single point with density of states (17 atoms, 5×5×5 k-mesh, 10×10×10 k-mesh for the density of states): 9 s on 16 vCPUs (AMD EPYC).", "Our DFT code, r²SCAN+SOC single point with density of states (17 atoms, 5×5×5 k-mesh, 10×10×10 k-mesh for the density of states): 22 s on 16 vCPUs (AMD EPYC).", "Together these used 16 vCPU-minutes."]}}